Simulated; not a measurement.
{"formula": "NH4Be(NH3)F3·NH3", "space_group": "P2_12_12_1", "property": "relaxed structure and formation energy", "method": {"name": "r²SCAN+rVV10", "program": "dft", "known_error": "On molecular and organic crystals with hydrogen in our tests, none with a Hubbard U, it put 14 formation energies 0.1 eV per atom below their measured enthalpies, and made volumes 5% too small, on average. Its competing phases and elements may have used any of our builds. Put on one zero, their energies agreed within 0.13 meV per atom in nine of ten, but about one magnetic run in fifty ended in another state."}, "notes": ["A learned potential took the relaxation's first steps, and DFT finished it. No distortion of lower symmetry was looked for, except any that an order of spins or orbitals brings, so the crystal may be unstable against one.", "The hull is built from a list of measured and predicted phases of these elements, in the same method. Most of those were relaxed by a learned potential and then loosely by DFT, which in a few left the potential's cell as it was.", "The formation energy leaves out zero-point energy, which matters with so much hydrogen, and in our tests those of compounds rich in N–H bonds lay 0.06 to 0.19 eV per atom below their measured enthalpies.", "The cohesive energy is relative to free atoms, and not to free molecules.", "A label such as N1 counts that element's sites, in the structure's order.", "The formation energy is relative to hcp Be, N₂ molecules, H₂ molecules and F₂ molecules.", "Our list of phases has no other structure of this formula, so none was compared.", "In a crystal of molecules, the gap in r²SCAN+rVV10 was typically 35 to 45% narrower than by G₀W₀ in our tests."], "structure": {"cell": {"a": 6.432, "b": 8.037, "c": 10.484}, "sites": [["Be", "4a", 0.0336, 0.1334, 0.1056], ["N", "4a", 0.0387, 0.349, 0.0816], ["N", "4a", 0.0565, 0.1886, 0.7462], ["N", "4a", 0.2772, 0.7685, 0.9128], ["H", "4a", 0.0055, 0.1502, 0.8345], ["H", "4a", 0.0728, 0.7247, 0.8119], ["H", "4a", 0.0291, 0.4188, 0.1629], ["H", "4a", 0.0745, 0.8878, 0.4799], ["H", "4a", 0.1003, 0.1877, 0.3613], ["H", "4a", 0.1313, 0.0898, 0.7029], ["H", "4a", 0.1615, 0.2843, 0.7569], ["H", "4a", 0.1773, 0.3852, 0.0423], ["H", "4a", 0.1714, 0.3323, 0.4625], ["H", "4a", 0.2349, 0.8587, 0.9755], ["F", "4a", 0.0494, 0.5526, 0.5186], ["F", "4a", 0.1081, 0.5934, 0.2803], ["F", "4a", 0.2417, 0.9271, 0.6273]], "relaxed_in": "r²SCAN+rVV10", "before_relaxation": {"source": "a calculated one from the Materials Project", "space_group": "P2_12_12_1", "cell": {"a": 6.641, "b": 8.417, "c": 10.927}, "sites": [["Be", "4a", 0.0445, 0.1415, 0.106], ["N", "4a", 0.0579, 0.3496, 0.0799], ["N", "4a", 0.0806, 0.1759, 0.7517], ["N", "4a", 0.2421, 0.7577, 0.9035], ["H", "4a", 0.0298, 0.1429, 0.8379], ["H", "4a", 0.0436, 0.7131, 0.8044], ["H", "4a", 0.0446, 0.4188, 0.1573], ["H", "4a", 0.0533, 0.8838, 0.48], ["H", "4a", 0.1429, 0.1961, 0.3521], ["H", "4a", 0.1473, 0.0777, 0.7095], ["H", "4a", 0.1881, 0.2653, 0.7604], ["H", "4a", 0.1934, 0.3839, 0.042], ["H", "4a", 0.2011, 0.3385, 0.4494], ["H", "4a", 0.2005, 0.8419, 0.9658], ["F", "4a", 0.038, 0.5662, 0.5155], ["F", "4a", 0.0993, 0.6132, 0.2835], ["F", "4a", 0.2408, 0.9248, 0.63]]}}, "values": {"formation_energy_eV_per_atom": -1.167, "energy_above_hull_meV_per_atom": 2, "cohesive_energy_eV_per_atom": 3.77, "band_gap_eV": 5.71, "gap_is_direct": true, "least_direct_gap_eV": 5.71, "density_g_per_cm3": 1.45, "volume_Å3_per_atom": 7.97, "magnetic_order": "none", "dimensions_of_bonding": 0, "is_polar": false, "nearest_neighbours_Å": {"N–H": 1.02, "Be–F": 1.54}, "neighbours": {"Be": "3 F (2 at 1.54 and 1 at 1.55 Å) and 1 N at 1.75 Å [BeF₃N tetrahedron]", "N1": "3 H at 1.02 Å and 1 Be at 1.75 Å", "N2": "4 H (3 at 1.03 and 1 at 1.07 Å)", "N3": "3 H at 1.02 Å", "H1, H3, H4, H7 and H8": "1 N at 1.02 to 1.03 Å, facing 1 F at 1.76 to 1.93 Å (N–H···F 156 to 169°)", "H2": "1 N at 1.07 Å, facing 1 N at 1.72 Å (N–H···N 175°)", "H5 and H9": "1 N at 1.02 Å, facing 1 F at 2.02 to 2.14 Å (N–H···F 166 to 167°)", "H6": "1 N at 1.03 Å, facing 1 F at 1.69 Å (N–H···F 177°)", "H10": "1 N at 1.02 Å, facing 1 F at 2.35 Å (N–H···F 161°)", "F1, F2 and F3": "1 Be at 1.54 to 1.55 Å"}, "lowest_mixture_of_other_formulas": [{"formula": "Be(NH3)2F2", "space_group": "P2_1/c", "share_of_atoms": 0.647, "formation_energy_eV_per_atom": -1.281, "structure_is_from": "the Materials Project"}, {"formula": "NH4F", "space_group": "P-43m", "share_of_atoms": 0.353, "formation_energy_eV_per_atom": -0.962, "structure_is_from": "our own calculations"}], "energy_above_that_mixture_meV_per_atom": 2}, "notes_on_the_results": {"notes": ["The strongest bonds, judged by their lengths, form separate BeNH₃F₃, NH₄ and NH₃ groups, and the shortest contact between those is H–F at 1.69 Å. Between atoms other than H it is N–F at 2.72 Å.", "The NH₄F in the mixture lies 11 meV per atom below a measured form, which is in space group P6_3mc (COD 2107259).", "The relaxed crystal is itself among the listed phases, one from the Materials Project, and the Materials Project or the COD lists a sample in its space group.", "No moments survive from a start with parallel spins.", "The band gap is direct, at Γ."]}, "run_times": {"relaxation_and_ground_state": ["The learned potential PET-MAD, first guess at the structure, which DFT may not use (68 atoms): 25 s on 4 vCPUs (AMD EPYC).", "r²SCAN+rVV10 single point (68 atoms, 24 k-points, spin-polarised): 50 s on 16 vCPUs (Intel Xeon).", "r²SCAN+rVV10 relaxation, 2 runs (68 atoms): 24 s (24 k-points, 11 steps) and 47 s (72 k-points, 2 steps) on 16 vCPUs.", "r²SCAN+rVV10 single point with band energies, 2 runs (68 atoms, 24 k-points): 9 s (bands at 4 k-points) and 18 s (bands at 42 k-points) on 16 vCPUs (AMD EPYC).", "Together these used 41 vCPU-minutes."]}}